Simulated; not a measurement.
{"formula": "RbPbBr2Cl", "space_group": "I4/mcm", "property": "band gap", "method": {"name": "HSE06, without phonons or spin–orbit coupling, but for the values that name the coupling", "program": "dft", "known_error": "In our tests on 56 compounds of Tl, Pb or Bi, HSE06 without spin–orbit coupling missed the measured gap by 0.5 eV on average, and was usually too wide."}, "notes": ["The change that spin–orbit coupling makes to the gap is from HSE06 made self-consistent with it.", "If this is a halide perovskite, its gap with the coupling is far too narrow: in our tests by 0.5 eV with germanium, and in static cubic cells by 1.1 to 2.1 with tin and 1.5 with lead."], "values": {"band_gap_eV": 2.82, "gap_type": "direct", "valence_top_at": "Γ", "conduction_bottom_at": "Γ", "least_direct_gap_eV": 2.82, "band_gap_with_spin_orbit_eV": 1.67, "least_direct_gap_with_spin_orbit_eV": 1.67}, "structure": {"cell": {"a": 8.075, "c": 11.376}, "sites": [["Rb", "4b", 0, 0.5, 0.25], ["Pb", "4c", 0, 0, 0], ["Br", "8h", 0.1758, 0.6758, 0], ["Cl", "4a", 0, 0, 0.25]], "relaxed_in": "r²SCAN+rVV10", "starting_structure": "a calculated one, made by putting other elements into a structure from the Materials Project or the Crystallography Open Database and relaxing it with the learned potential PET-OMat"}, "ground_state": {"method": "r²SCAN+rVV10", "program": "dft", "energy_above_hull_meV_per_atom": 54, "band_gap_eV": 2.51, "band_gap_with_spin_orbit_eV": 1.38, "magnetic_order": "none"}, "run_times": {"this_property": ["HSE06 single point with band energies (10 atoms, 3×3×3 k-mesh, bands at 3 k-points): 11 s on 16 vCPUs (Intel Xeon).", "HSE06 single point (10 atoms, 2×2×2 k-mesh): 7 s on 16 vCPUs (Intel Xeon).", "HSE06+SOC single point (10 atoms, 2×2×2 k-mesh): 29 s on 16 vCPUs (Intel Xeon).", "Together these used 13 vCPU-minutes."]}}